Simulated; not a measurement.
{"formula": "Bi3O4Cl", "space_group": "C2/c", "property": "the band gap in LAK, TASK, mTASK or HLE17, semilocal stand-ins for a hybrid", "method": {"name": "a meta-GGA made for gaps, starting from the crystal as relaxed in r²SCAN", "program": "VASP 6.6.1", "settings": {"functional": "TASK"}, "run_in": "TASK", "in_general": "Each meta-GGA is self-consistent on the ground state's structure and magnetic order, without spin–orbit coupling. Against measured gaps, our mean signed errors for s–p semiconductors and for insulators over 4.5 eV were: TASK +0.1 and −0.5 eV, mTASK +0.4 and +0.5, LAK −0.2 and −2.4, HLE17 −0.3 and −1.7, and r²SCAN −0.6 and −2.5. All were low for oxides with empty d shells, and TASK averaged −0.7 in oxides and fluorides. VASP gives the levels, and our own scripts find the band edges. Any check in GPAW calls Libxc through a wrapper of our own for LAK and HLE17, and makes some of its PAW files afresh.", "caveats": ["With Tl, Pb or Bi, TASK's gaps lay 0.9 eV over the measured ones on average in our 15 tests, partly for want of spin–orbit coupling."]}, "notes": ["With Tl, Pb or Bi, TASK's gaps lay 0.9 eV over the measured ones on average in our 15 tests, partly for want of spin–orbit coupling."], "values": {"band_gap_in_TASK_in_eV": 3.93, "excess_of_the_least_direct_gap_over_the_band_gap_in_TASK_in_eV": 0.1}, "structure": {"cell": {"a": 19.452, "b": 5.692, "c": 5.73, "beta": 105.69}, "sites": [["Bi", "4e", 0, 0.704, 0.25], ["Bi", "8f", 0.1455, 0.2051, 0.4365], ["O", "8f", 0.0648, 0.4312, 0.4829], ["O", "8f", 0.0927, 0.039, 0.1082], ["Cl", "4c", 0.25, 0.25, 0]], "relaxed_in": "r²SCAN", "starting_structure": "a measured one from the Crystallography Open Database"}, "notes_on_the_results": {"notes": ["Band gap in TASK, by VASP, on the structure that r²SCAN gave: 3.93 eV, indirect, from the zone-boundary point k = (0.5, 0.5, 0) to the zone-boundary point k = (1, 0, 0). The least direct gap is 4.03 eV, at the zone-boundary point k = (1, 0, 0). Here k is in the reciprocal axes of the conventional cell.", "Band gap in r²SCAN itself, by our DFT code in the ground state: 3.00 eV, indirect, from the zone-boundary point k = (0.5, 0.5, 0) to the zone-boundary point k = (1, 0, 0)."]}, "run_times": {"this_calculation": ["VASP, TASK ground state and band-edge search (16 atoms, 36 k-points): 9.8 min on 16 vCPUs (AMD EPYC)."]}}